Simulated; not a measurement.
{"formula": "Au6InGe2", "space_group": "C2/m", "property": "orbital make-up of the electronic states", "method": {"name": "r²SCAN, with Löwdin's projections of the states", "program": "our DFT code", "known_error": "In our tests on 61 crystals, our DFT code and VASP agreed within 0.05 eV on a centre and 1 point on a share nine times in ten, but another choice of orbitals often changes a share by 10 to 60% of itself, and typically moves a centre by 0.1 eV, or by 0.3 for an early metal's d and 0.7 for a metal's p."}, "notes": ["Our DFT code projects the states on free atoms' orbitals, made orthogonal by Löwdin's method, and our own script averages over energy, so counts and shares are approximate.", "A shell's centre is the mean energy of the middle 80% of its filled states, over all its element's atoms, and its marks are the means around their 10% and 90% points. Its count includes its share of the bonds, so a formally empty shell has one too.", "Energies are from the Fermi level, and states are counted down to −12 eV, or −17 for In 5s, In 5p, Ge 4s and Ge 4p. A shell may have gaps between its marks, so its centre is a mean and needn't be a level. Weight in a distant band can pull a mark far out, and the centre too.", "Densities of states are of both spins, and are converged to about 5%, except beside narrow peaks and in dips. Those at the Fermi level are averaged over about 0.1 eV, so beside a steep edge they take in its tail.", "The rest of the states lies in shells that aren't named, such as most elements' outer s, or in no orbital, as between the atoms. Most metals' empty p shells aren't projected on, so their neighbours' counts and shares take in part of that weight.", "These states are calculated without spin–orbit coupling, which would split Au 5d and In 5p."], "caution": "The crystal's structure or ground state is in some doubt; see the notes after the results.", "values": {"filled_shells": {"Au 5d": {"electrons_per_atom": 9.6, "centre_eV": -4.72, "lower_mark_eV": -6.4, "upper_mark_eV": -3.0}, "In 5s": {"electrons_per_atom": 1.4, "centre_eV": -5.59, "lower_mark_eV": -8.2, "upper_mark_eV": -1.2}, "In 5p": {"electrons_per_atom": 2.2, "centre_eV": -3.6, "lower_mark_eV": -7.2, "upper_mark_eV": -0.4}, "Ge 4s": {"electrons_per_atom": 1.7, "centre_eV": -8.35, "lower_mark_eV": -11.0, "upper_mark_eV": -1.7}, "Ge 4p": {"electrons_per_atom": 2.7, "centre_eV": -3.93, "lower_mark_eV": -7.3, "upper_mark_eV": -0.6}}, "states_at_the_fermi_level_per_eV_per_atom": 0.29, "mean_states_per_eV_per_atom_in_ranges_from_the_fermi_level": {"−1.5 to 0 eV": 0.34, "−0.3 to 0 eV": 0.3, "0 to 0.3 eV": 0.29, "0 to 1.5 eV": 0.32}, "shares_at_the_fermi_level_percent": {"Ge 4p": 31, "Au 5d": 19, "In 5p": 18, "Ge 4s": 6, "In 5s": 3, "the rest": 23}, "states_at_the_fermi_level_per_eV_per_atom_of_its_element": {"Au 5d": 0.082, "In 5s": 0.087, "In 5p": 0.47, "Ge 4s": 0.075, "Ge 4p": 0.39}}, "structure": {"cell": {"a": 10.503, "b": 3.84, "c": 9.368, "beta": 109.52}, "sites": [["Au", "4i", 0.0444, 0, 0.6861], ["Au", "4i", 0.2577, 0, 0.3095], ["Au", "4i", 0.2997, 0, 0.9268], ["In", "2a", 0, 0, 0], ["Ge", "4i", 0.3727, 0, 0.6004]], "relaxed_in": "r²SCAN", "starting_structure": "a calculated one from the Alexandria database"}, "ground_state": {"method": "r²SCAN", "program": "our DFT code", "energy_above_hull_meV_per_atom": 77, "magnetic_order": "none"}, "notes_on_the_results": {"notes": ["Within 1.5 eV of the Fermi level the density of states, per eV and atom and averaged over about 0.1 eV, is highest (0.42) at the lower end of that range. Within 1.5 eV of the Fermi level it is lowest (0.29) at the Fermi level.", "The remaining notes are on the crystal's structure and ground state.", "The crystal's relaxation moved far from the starting structure."]}, "run_times": {"this_property": ["Our DFT code, r²SCAN single point with density of states (9 atoms, 10×10×10 k-mesh, 18×18×18 k-mesh for the density of states): 1.8 min on 16 vCPUs (AMD EPYC)."]}}